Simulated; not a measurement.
{"formula": "SrCaSi", "space_group": "Pnma", "property": "spin–orbit splittings at the band edges", "method": {"name": "r²SCAN with spin–orbit coupling", "program": "dft", "known_error": "In our tests on 11 semiconductors with no atom heavier than tellurium, r²SCAN's split-off energies were typically 5% under the measured ones (in Carrier and Wei, arXiv:cond-mat/0403409), while its gaps are usually too narrow, and its spin splittings have had only one test against measurement (Sakano et al., arXiv:1205.3005)."}, "notes": ["The bands, and so the gap, were made self-consistent with spin–orbit coupling, with no atom moved.", "The crystal has an inversion, which with time reversal keeps every level twofold, so no band's spins are split.", "Coordinates of k are in the reciprocal axes of the conventional cell."], "values": {"r²SCAN_gap_without_the_coupling_eV": 0.69, "r²SCAN_gap_with_the_coupling_eV": 0.69, "valence_top_at": "near k = (0, 0.04, 0)", "conduction_bottom_at": "Γ", "valence_spin_splitting_meV": 0, "valence_spin_splitting_coefficient_α_eV_Å": 0, "conduction_spin_splitting_meV": 0, "conduction_spin_splitting_coefficient_α_eV_Å": 0}, "structure": {"cell": {"a": 8.096, "b": 4.934, "c": 9.1}, "sites": [["Sr", "4c", 0.0216, 0.25, 0.1793], ["Ca", "4c", 0.1475, 0.25, 0.5744], ["Si", "4c", 0.2681, 0.25, 0.8949]], "relaxed_in": "r²SCAN", "starting_structure": "a measured one from the Crystallography Open Database"}, "ground_state": {"method": "r²SCAN", "program": "dft", "energy_above_hull_meV_per_atom": 0, "magnetic_order": "none"}, "notes_on_the_results": {"notes": ["Without the coupling, neither edge is a threefold level that lies clear of the other bands, so no split-off energy is given.", "The remaining notes are on the crystal's structure and ground state.", "At its size, the gap in r²SCAN is typically 20 to 40% too narrow, by our tests, and can be under half the real one."]}, "run_times": {"this_property": ["r²SCAN+SOC single point with band energies (12 atoms, 54 k-points, with a search for the band edges): 4.5 min on 16 vCPUs (Intel Xeon)."]}}